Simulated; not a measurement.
{"formula": "Bi2MgMnO6", "space_group": "R3", "property": "lattice thermal conductivity", "of": {"temperature_K": 600}, "method": {"name": "the phonons' Boltzmann equation with three-phonon, four-phonon and isotope scattering but none by spins, and wave-like tunnelling between branches, on forces from r²SCAN+U", "program": "The DFT code, phono3py 4.13 and FourPhonon 1.3, with our own scripts for the force constants", "known_error": "In our tests near 300 K, some in PBEsol, crystals that were too anharmonic for this method or had imaginary modes came out at 0.3 to 4 times the measured value."}, "notes": ["The crystal is taken as perfectly ordered, and any mixing of its elements on one kind of site, as in a solid solution, would usually lower the conductivity, and greatly if their masses differ widely.", "An element's sites are numbered in the order in which the structure lists them.", "Wavevectors q are in the reciprocal axes of the conventional cell.", "The vibrations are calculated without spin–orbit coupling, which can shift them with such heavy atoms.", "The remaining notes are on the crystal's structure and ground state.", "In our tests on oxides, the gap in r²SCAN with a U missed measured ones by 0.5 eV on average, and was about as often too wide as too narrow.", "r²SCAN+U can choose the wrong magnetic order, or give one to a crystal that really has none."], "caution": "Some of these results are doubtful; see the notes after them.", "values": {"conductivity_W_per_m_K": null}, "structure": {"cell": {"a": 5.511, "c": 13.634}, "sites": [["Bi", "3a", 0, 0, 0], ["Bi", "3a", 0, 0, 0.4987], ["Mg", "3a", 0, 0, 0.225], ["Mn", "3a", 0, 0, 0.7172], ["O", "9b", 0.1075, 0.773, 0.789], ["O", "9b", 0.1162, 0.3635, 0.2947]], "relaxed_in": "r²SCAN+U (U = 1.7 eV on Mn)", "starting_structure": "a calculated one, made by putting other elements into a structure from the Materials Project or the Crystallography Open Database and relaxing it with the learned potential PET-OMat"}, "ground_state": {"method": "r²SCAN+U", "program": "dft", "energy_above_hull_meV_per_atom": 11, "magnetic_order": "antiferromagnetic"}, "notes_on_the_results": {"notes": ["The conductivity isn't settled, since at 600 K the calculated widths of its phonons are on average 8.2% of their frequencies, and we trust this perturbation theory only up to 8%. The fitted force constants give no imaginary phonon.", "The solution itself came to 2.10 W/(m K), as a mean over directions. That and the figures below may be far off, and count as no values. In our tests, crystals that were too anharmonic mostly came out at 0.4 to 0.9 times their measured conductivities, but CuI at 4 times. The force constants were fitted to the forces in 70 randomly displaced supercells, with Born charges found by perturbation theory with PBEsol+U, on the crystal as relaxed in that, with a U of 3.9 eV on Mn.", "By direction, the solution came to 2.11 W/(m K) in the plane of a and b, and 2.07 along c.", "The forces are those of the antiferromagnetic state that was calculated, at 0 K. Its spins then have less symmetry than the crystal, so the fit averages the force constants over their domains, and misses the harmonic forces by 0.8%. Heat that the spins carry is left out, and so is their scattering of phonons. That scattering would lower the lattice's part, above all where the spins are disordered. In our test at 300 K, MnF₂, MnO and MnTe, and NiO and Fe₂O₃ with a U, came out at 0.7 to 1.4 times their measured conductivities, but Cr₂O₃ at 3.4 times.", "The heat capacity is 3.25 MJ/(m³ K). In displacements as large as classical thermal motion's, the cubic forces are 19% of the harmonic ones. The strongest bonds set that figure, which says little of a loosely held atom. Over all the modes, most of which carry little heat, the phonons' widths are on average 8.2% of their frequencies. Four-phonon collisions make 20% of the scattering of those that carry the heat.", "Half of the heat is carried by phonons below 45 cm⁻¹, and nine tenths below 206, in a spectrum that reaches 680. Half is carried by free paths of over 24 nm, in modes that hold 0.25% of the heat capacity. Half is carried by phonons that are faster than 2.5 km/s, and half by those that live longer than 8.6 ps. These medians follow whichever modes still carry the heat, so more scattering can raise them.", "By frequency, in steps of 50 cm⁻¹ from zero, the shares of the heat are 62, 23, 2, 3, 3, 1 and 2%, with 4% above 350. By branch, counted from the lowest at each wavevector, the first 6 carry 20, 26, 35, 1, 2 and 2%, and the other 24 together 13%.", "These are the 8 modes with the largest shares of the heat on this mesh of 1,215 wavevectors, each with its number of equivalent wavevectors, its frequency, speed and lifetime, and their joint share: branch 3 at q = (1/9, 0, 0), ×6, 41 cm⁻¹, 4.9 km/s, 14 ps, 8.4%; branch 3 at q = (0, 0, 1/5), ×2, 25 cm⁻¹, 4.9 km/s, 65 ps, 7.8%; branch 3 at q = (0, 1/9, 1/5), ×6, 47 cm⁻¹, 4.7 km/s, 10 ps, 4.5%; branch 1 at q = (1/9, 0, 0), ×6, 21 cm⁻¹, 2.6 km/s, 23 ps, 4.1%; branch 3 at q = (1/9, 0, 1/5), ×6, 47 cm⁻¹, 4.6 km/s, 8.9 ps, 3.8%; branch 2 at q = (0, 1/9, 1/5), ×6, 27 cm⁻¹, 2.8 km/s, 20 ps, 3.1%; branch 2 at q = (1/9, 0, 0), ×6, 23 cm⁻¹, 2.9 km/s, 14 ps, 2.9%; branch 2 at q = (1/9, 0, 1/5), ×6, 26 cm⁻¹, 2.7 km/s, 18 ps, 2.7%. The modes nearest Γ also stand for the longer waves that the mesh misses, so their shares, and those of the lowest frequencies, depend on the mesh. The four-phonon rates are sampled at random, so the lifetime and share of a mode that is scattered mostly that way can be far off.", "It would be 17% higher without four-phonon scattering, the same with one isotope of each element, and the same by relaxation times, which treat every collision as resisting the flow. Tunnelling between modes gives 34% of it, or 0.71 W/(m K), which is left out of the shares of the heat above. Our own correction for the longest sound waves, which phono3py's mesh samples poorly, gives 11% of the conductivity. In grains of 100 nm, whose walls scatter every phonon, it is 1.73 W/(m K), or 82% as much. That includes 0.71 W/(m K) of tunnelling, which was calculated again with the walls' scattering added to the modes' widths. Of the heat in those grains, tunnelling aside, half is carried below 49 cm⁻¹ and nine tenths below 246, and the lowest three branches carry 75%. With tunnelling, the conductivity within such a grain is 1.79 W/(m K) along a, 1.79 along b and 1.61 along c. Tunnelling isn't calculated again for the mean values without four-phonon scattering and with one isotope of each element, but is held at 0.71 W/(m K).", "By the fitted force constants, the lowest optical mode at Γ is 83 cm⁻¹, moving the atoms mostly perpendicular to c, with 87% of its kinetic energy on Bi (51% on Bi2 and 35% on Bi1); and the lowest mode of the waves that double the cell, at q = (0, 1/2, 1), is 55 cm⁻¹, moving the atoms mostly perpendicular to c, with 97% of its kinetic energy on Bi (62% on Bi2 and 35% on Bi1). A mode can be low because its atoms are heavy, so these shares needn't show which atom is held most loosely.", "At 600 K its phonons are strongly damped. Heat then also shifts their frequencies, which is left out, and can change the value by a third or more.", "A separate calculation of its harmonic spectrum, by frozen waves, found no imaginary mode at its own wavevectors."]}, "run_times": {"this_property": ["Drawing of randomly displaced supercells: 2 s on 4 vCPUs (Intel Xeon).", "r²SCAN+U single point, 74 runs (spin-polarised): from 18 s (60 atoms, 12 k-points) to 2.0 min (100 atoms, 6 k-points) on 16 vCPUs, summing to 56 min.", "PBEsol+U single point (20 atoms, 36 k-points, spin-polarised): 27 s on 4 vCPUs (AMD EPYC).", "PBEsol+U single point (20 atoms, 150 k-points, spin-polarised): 37 s on 16 vCPUs (AMD EPYC).", "PBEsol+U relaxation (20 atoms, 36 k-points, spin-polarised, 6 steps): 16 s on 16 vCPUs (AMD EPYC).", "PBEsol+U single point with band energies, 2 runs (20 atoms, 150 k-points, spin-polarised): 27 s (bands at 28 k-points) and 55 s (bands at 152 k-points) on 16 vCPUs (AMD EPYC).", "PBEsol+U DFPT permittivity and Born charges with their ground state (20 atoms, 64 k-points, further k-points of its own for the field's response, spin-polarised): 63 s on 16 vCPUs (AMD EPYC).", "phono3py and FourPhonon, phonon Boltzmann transport with three-phonon scattering and randomly sampled four-phonon processes, after a fit of force constants to given forces (10 atoms, 1,215 three-phonon q-points): 4.6 min on 16 vCPUs (AMD EPYC).", "Together these used 17 vCPU-hours."]}}